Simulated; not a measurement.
{"formula": "Li2Ni2PtO6", "space_group": "C2/m", "property": "magnetic ground state among collinear orders", "method": {"name": "r²SCAN+U (U = 2.4 eV on Ni)", "program": "dft", "known_error": "On oxides and halides with a U in our tests, it told rightly whether a magnet has a net moment or is an antiferromagnet in 158 of 184, missed measured ordered moments by 0.3 μB on average, and gave an order to 10 of 11 that really have none. Its competing phases and elements may have used any of our builds. Put on one zero, their energies agreed within 0.13 meV per atom in nine of ten, but about one magnetic run in fifty ended in another state."}, "notes": ["The moments are spins alone, and a site's is that within a sphere whose radius is about 0.4 of its atom's shortest bond.", "A label such as O1 counts that element's sites, in the structure's order.", "The values with spin–orbit coupling rest on a further run, with no atom moved and the spins started along c. All the others leave it out.", "In our tests on oxides, the gap in r²SCAN with a U missed measured ones by 0.5 eV on average, and was about as often too wide as too narrow."], "caution": "Some of these results are doubtful; see the notes after them.", "structure": {"cell": {"a": 5.216, "b": 8.655, "c": 5.115, "beta": 110.13}, "sites": [["Li", "4g", 0, 0.1885, 0], ["Ni", "4h", 0, 0.3366, 0.5], ["Pt", "2c", 0, 0, 0.5], ["O", "4i", 0.267, 0, 0.2979], ["O", "8j", 0.2169, 0.179, 0.7204]], "relaxed_in": "r²SCAN+U (U = 2.4 eV on Ni)", "starting_structure": "a calculated one from the Alexandria database"}, "values": {"magnetic_order": "antiferromagnetic", "kind_of_order_is_decided_in_this_method": true, "net_moment_μB_per_formula_unit": 0.0, "site_moments_μB": {"Ni": [1.02, -1.02], "Pt": [0.06, -0.06], "O1": [0.09, -0.09], "O2": [0.12, -0.12]}, "with_spin_orbit": {"sizes_of_spin_moments_μB": {"Ni": 1.02}}, "without_it_on_the_same_k_points": {"sizes_of_spin_moments_μB": {"Ni": 1.02}}, "list_of_orders": [{"order": "the ground state's order (spins opposed in none of the Ni–Ni pairs at 2.83 Å, all at 3.01 Å, half at 5.11 Å and none at 5.85 Å)", "energy_meV_per_magnetic_atom": -4.7}, {"order": "spins opposed in all of the Ni–Ni pairs at 2.83 Å, all at 3.01 Å, half at 5.11 Å and none at 5.85 Å", "energy_meV_per_magnetic_atom": -3.9}, {"order": "spins opposed in none of the Ni–Ni pairs at 2.83 Å, all at 3.01 Å, half at 5.11 Å and all at 5.85 Å", "energy_meV_per_magnetic_atom": -3.7}, {"order": "spins opposed in all of the Ni–Ni pairs at 2.83 Å, all at 3.01 Å, half at 5.11 Å and all at 5.85 Å", "energy_meV_per_magnetic_atom": -3.5}, {"order": "parallel spins", "energy_meV_per_magnetic_atom": 0}]}, "ground_state": {"method": "r²SCAN+U", "program": "dft", "energy_above_hull_meV_per_atom": 47}, "notes_on_the_results": {"notes": ["By their coarse meshes of k-points, the list's energies can be several meV off.", "Spins are parallel out to 2.83 Å, and opposed in all of the Ni–Ni pairs at 3.01 Å. The spins form alternating (100) layers, 2.4 Å apart.", "This is the lowest state found from 13 collinear starts. The list's distances and energies, per Ni, are from rougher runs with fewer k-points, on the structure relaxed from parallel spins. With the full k-points, and relaxed only where that promised a gain, this state lies 4.7 meV per Ni below parallel spins. Relaxing this order promised next to no gain, so its structure is the one to which the parallel start relaxed. In rougher runs, whose k-points may differ, another magnetic order lies only 0.8 meV per Ni above the one that is given, and has a gap in r²SCAN+U that is about 0.5 eV wider. The list leaves out further states, from +0.6 up.", "The electrons with a U may settle in several states, and this is the lowest that a search found in this cell."]}}